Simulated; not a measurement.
{"step": "Ru(cymene)(chd)* + O* → Ru(cyclo[C(CH(CH3)2)CHCHC(CH2)CHCH])(chd)* + OH*", "covered_by": "O*, 12 in the cell, or 7.5 a nm²", "abbreviations": {"cymene": "p-cymene, C10H14", "chd": "1,3-cyclohexadiene, C6H8"}, "face": "Ru(0001)", "about": "Part of a network of reactions for the thermal atomic layer deposition of Ru on itself. The slab was cut from the crystal at rev-vdW-DF2's lattice (a = 2.711, c = 4.276 Å), and is 6.4 Å thick, with its lowest 50% of atoms held. In rev-vdW-DF2's tests of this slab with Cl, CO and an adatom, a finer k-mesh than the energies' moved an energy of adsorption by up to 0.01 eV (0.5%), a wider cell (where the site was the same) by 0.01 eV (0.6%), and more held layers by 0.07 eV (3.3%), where the percentages are of those energies' mean size.", "method": "Plane-wave PAW DFT in our DFT code. rev-vdW-DF2 made the structures and vibrations, from starts that learned potentials proposed, and r²SCAN+rVV10, optB88-vdW and RPBE are single points on those structures. optB88-vdW is close kin to rev-vdW-DF2, so their agreement shows little. RPBE has no dispersion, so it binds large fragments too weakly, to the slab and to each other. A star marks what is adsorbed. Energies are electronic, with no zero-point energy unless they say so. PET-MAD ran with D3 dispersion. The slab is Ru100, with its lowest 50 atoms held, in a cell of 1.59 nm² by 30 Å, with a dipole correction. Its k-mesh is 2×2 shifted for structures and 3×3 shifted for energies, which are extrapolated from a Gaussian smearing of 0.2 eV. Each energy had a search for lower electronic states. rev-vdW-DF2's also tested for a magnet, and the other methods have spin only where it found one. In a bond or a structure the slab's atoms are marked (s) and the layer's (l), and z is from the slab's highest atom under the layer alone. Atoms count as bonded within 1.22 times the sum of their covalent radii plus 0.1 Å, and hollows of different stacking aren't told apart. Wavenumbers are with the slab held still, so by the reduced mass the stretch of a bond to one of its atoms is too low, by up to about half where that atom is much the lighter. The layer is held still too, so the stretch of a heavy atom's bond to one of its light atoms can be several times too low. The layer's copies are spectators, and whatever the equation names is added to them. Every structure has that same count, which stay whole on the slab but are arranged anew, and its energy is taken against the layer alone, as its own search arranged it, which needn't be the lowest way. What is added can squeeze the spectators into the rest of a small cell, which can cost more than on a wide face at this coverage. Only a metal atom that is added, bare or in a complex, may bond to spectators, and not if one of its ligands is their like. Any other bond to one counts as another species, and so as another step. Whether such a layer would form, or last at a process's temperature, isn't tested here. Each reactant and product is at its lowest found, in a cell of its own with the whole layer. But Ru(cymene)(chd)* was sought by landing the free molecule, so a lower form may lie behind a barrier. A path may pass through such a form, and the values still count from the given one.", "the_layer_alone_in_rev-vdW-DF2": {"copies_by_their_bonds": {"O to 3 Ru": 12}}, "search": "The learned potential PET-MAD began 18 scans and 40 guesses with the bonds half made, tried tops in 96 further arrangements of the spectators, and refined the lowest. DFT tried 4 of its lowest paths, and a lower one may exist. Moves between sites, of the spectators too, are taken to be faster than the step.", "known_errors": ["Against 15 barriers of small molecules on Ru, Rh, Ir and NiAl, derived from measurements (three are those of functionals that match molecular beams, one of them RPBE), the mean absolute error was 0.41 eV (46% of the mean size) in rev-vdW-DF2, 0.50 (55%) in r²SCAN+rVV10, 0.35 (39%) in optB88-vdW and 0.16 (18%) in RPBE. On average rev-vdW-DF2 put the 7 from the gas 0.56 eV (77%) too low, the 5 splittings on the surface 0.29 eV (31%) too low and the 3 recombinations 0.28 eV (22%) too high. In rev-vdW-DF2, 29 differences between them of over 0.2 eV (0.87 on average) were 58% off, and 86% had the right sign. So rev-vdW-DF2 missed our pass mark (0.2 eV and 25%, with differences under 50% off and 85% right in sign). RPBE met it. Trends between faces are barely tested. No measured case had a halogen, a precursor or a large ligand, or was on Mo or a silicide.", "In all 26 whole reactions that were checked against tabulated enthalpies (of metal halides, carbonyls and RuO₄), all four methods put the way from the gaseous precursor to the film too far uphill, by a mean 1.6 to 1.9 eV a molecule (47% to 57% of the mean size). Their spread doesn't show this error, and how it's shared among the steps is unknown.", "That check is of clean faces. Among spectators only two values were checked, water's binding among O on Ru and CO's barrier to burning among O on Rh (with 0.44 of a layer, against the measured 0.5), and the mean absolute error was 0.18 eV (20% of the mean size) in rev-vdW-DF2, 0.33 (37%) in r²SCAN+rVV10, 0.18 (21%) in optB88-vdW and 0.27 (30%) in RPBE. These are too few for a pass.", "A lower arrangement may exist. A fragment that is no step's reactant has seldom had such a start.", "Of 161 random states and tops on covered faces, a search twice as long from another seed found one lower by over 0.1 eV for 29 (18%), by 1.12 eV at most, and only a higher one for 25. It found one for 1 of the 2 that had none.", "In 14 random cases with no spin in the narrower cells, VASP's r²SCAN+rVV10 gave the saddles' heights over their two ends within 0.008 eV of this program's on average (1.0% of their mean size), and 0.04 eV at worst."], "outcome": "The top is a saddle that was converged on DFT's forces, with a negative curvature along its mode. DFT relaxations from its two sides gave the structures before and after it. Those could stop at 0.05 eV/Å, so either may be a shelf and no true minimum.", "top_above_the_reactants_eV": {"covered": {"rev-vdW-DF2": 1.49, "r²SCAN+rVV10": 1.38, "optB88-vdW": 1.6, "RPBE": 2.06, "range": "0.68 eV, 42% of their mean size (0.22 eV without RPBE)"}, "clean": {"rev-vdW-DF2": 1.37, "r²SCAN+rVV10": 1.52, "optB88-vdW": 1.44, "RPBE": 1.41}}, "rise_of_the_top_from_the_clean_face_eV": {"rev-vdW-DF2": 1.44, "r²SCAN+rVV10": 1.53, "optB88-vdW": 1.11, "RPBE": 0.34, "range": "1.19 eV, 108% of their mean size (0.42 eV without RPBE)", "signs": "agree"}, "rates": {"about": "By transition-state theory, at kT/h over the highest in free energy of the top and the two sides, with no tunnelling, diffusion or count of equivalent paths. Where two fragments meet, a constant is per site, and is to be multiplied by both coverages. The adsorbate's atoms vibrate harmonically on a rigid slab, with imaginary modes and those under 50 cm⁻¹ raised to that, which understates the entropy of what is loosely bound. They leave out the layer's own vibrations and the entropy of its arrangements. The products apart have no energy here, so no rise to them is counted.", "°C": [200, 300, 400], "forward": {"rev-vdW-DF2_zero_point_change_to_the_top_eV": -0.16, "rev-vdW-DF2_prefactor_over_the_top_at_300_°C_per_s": "1.5e+12", "log10_rate_constant_per_s": {"rev-vdW-DF2": [-2.0, 0.5, 2.2], "r²SCAN+rVV10": [-0.8, 1.5, 3.1], "optB88-vdW": [-3.1, -0.4, 1.5], "RPBE": [-8.0, -4.5, -2.0], "range": [7.2, 6.0, 5.1], "range_without_RPBE": [2.3, 1.9, 1.6]}}}, "in_rev-vdW-DF2": {"apart": {"Ru(cymene)(chd)*": "it lies clear of the slab", "O*": "O to 3 Ru"}, "along_the_path": {"before": {"eV_against_the_top_on_the_structures_mesh": -1.28, "parting_C2–H5_Å": 1.12, "forming_H5–O40_Å": 2.9, "bonded": "O to 3 Ru"}, "top": {"eV_against_the_top_on_the_structures_mesh": 0.0, "parting_C2–H5_Å": 1.36, "forming_H5–O40_Å": 1.29, "bonded": "C to 1 Ru; O to 2 Ru"}, "after": {"eV_against_the_top_on_the_structures_mesh": -0.68, "parting_C2–H5_Å": 2.13, "forming_H5–O40_Å": 0.98, "bonded": "C to 1 Ru; O to 2 Ru"}}, "at_the_top": {"bonds_to_the_slab_Å": {"C2–Ru(s)": [2.53], "O40–Ru(s)": [2.02, 2.02]}, "own_bonds_Å": {"C2–H5": 1.36, "Ru1–C6": 2.26, "C2–C6": 1.49, "Ru1–C7": 2.25, "C6–C7": 1.43, "Ru1–C9": 2.22, "C7–C9": 1.42, "Ru1–C11": 2.27, "C9–C11": 1.43, "C11–C12": 1.51, "C12–C14": 1.53, "C12–C18": 1.54, "Ru1–C22": 2.23, "C11–C22": 1.42, "Ru1–C24": 2.24, "C6–C24": 1.43, "C22–C24": 1.42, "Ru1–C26": 2.15, "Ru1–C28": 2.15, "C26–C28": 1.43, "Ru1–C30": 2.19, "C28–C30": 1.43, "C30–C32": 1.52, "C32–C35": 1.54, "Ru1–C38": 2.18, "C26–C38": 1.43, "C35–C38": 1.52}, "bader_charge_e": -0.25, "bader_charges_e": {"Ru1": 0.65, "C2": -0.27, "C6": -0.05, "C7": -0.06, "C9": -0.07, "C11": -0.05, "C12": 0.09, "C14": 0.02, "C18": 0.02, "C22": -0.08, "C24": -0.1, "C26": -0.1, "C28": -0.1, "C30": -0.11, "C32": 0.06, "C35": 0.06, "C38": -0.11, "O40": -0.88}, "work_function_eV": {"the_layer_alone": 6.06, "with_it": 4.54}, "moment_of_the_cell_μB": 0.33, "wavenumbers_cm-1": "1478i 35 39 47 49 54 58 68 87 95 117 138 145 191 204 228 238 258 282 307 320 346 352 361 370 381 411 419 438 443 482 504 515 545 562 573 596 601 628 652 687 779 796 806 823 838 841 863 876 879 897 905 906 922 925 941 949 971 985 991 1000 1001 1039 1057 1076 1101 1106 1126 1131 1145 1161 1182 1193 1222 1223 1242 1261 1274 1301 1308 1315 1317 1346 1360 1370 1371 1389 1415 1418 1428 1432 1447 1447 1449 1451 1458 1461 1469 1503 2883 2898 2900 2921 2928 2940 2953 2969 2973 2989 2999 3013 3017 3044 3046 3069 3075 3080 3081 3095 3101", "to_the_nearest_spectators_Å": ["H25–O(l) 2.30", "H19–O(l) 2.70", "O40–O(l) 2.78"], "structure_Å": "Ru1 0.00 0.00 5.10; C2 -1.43 1.60 2.44; H3 -0.72 2.40 2.20; H4 -2.17 2.05 3.13; H5 -2.51 1.07 1.80; C6 -0.75 0.41 3.01; C7 -1.49 -0.68 3.57; H8 -2.58 -0.63 3.61; C9 -0.82 -1.81 4.11; H10 -1.41 -2.60 4.56; C11 0.60 -1.94 4.07; C12 1.25 -3.18 4.63; H13 0.68 -3.45 5.54; C14 2.72 -2.99 5.02; H15 2.85 -2.14 5.71; H16 3.35 -2.82 4.14; H17 3.09 -3.90 5.52; C18 1.10 -4.34 3.62; H19 0.06 -4.50 3.32; H20 1.49 -5.28 4.05; H21 1.69 -4.13 2.71; C22 1.34 -0.85 3.53; H23 2.43 -0.86 3.53; C24 0.68 0.29 2.99; H25 1.28 1.14 2.65; C26 -1.05 1.23 6.52; H27 -2.03 1.66 6.26; C28 0.16 1.89 6.13; H29 0.14 2.82 5.56; C30 1.36 1.15 6.37; H31 2.28 1.55 5.92; C32 1.53 0.35 7.64; H33 2.35 -0.37 7.51; H34 1.86 1.04 8.45; C35 0.23 -0.37 8.05; H36 -0.07 -0.07 9.07; H37 0.39 -1.46 8.08; C38 -0.90 -0.07 7.09; H39 -1.81 -0.66 7.23; O40 -3.58 0.42 1.52; Ru(s) -1.47 1.63 -0.08; Ru(s) -2.88 -0.66 -0.03; Ru(s) -4.18 1.54 -0.04; O(l) 2.50 2.37 1.14; O(l) -1.58 -4.72 1.19; O(l) -5.60 2.29 1.15"}}, "notes": ["Ru(cymene)(chd)* is bound differently on the clean face (C to 1 Ru (×3); H to 1 Ru), so the two faces' values are of unlike states.", "Some of the clean face's values are from a cell of another width."], "doubts": ["Some of these results are doubtful; see the notes after them."], "notes_on_the_results": {"doubts": ["Ru(cymene)(chd)* has no bond to the surface, but a Bader charge of +0.57 e in rev-vdW-DF2. The energy of such a transfer of charge depends on the cell's area, and these functionals tend to overstate it."]}, "run_times": ["a search for a fragment's layers with the learned potential PET-MAD (137 atoms): 3,325 s on 16 vCPUs (AMD EPYC).", "anneals by molecular dynamics, and relaxations with a learned potential, and not DFT (112 atoms): 113 s on one shared H100.", "relaxations with a learned potential, and not DFT (112 atoms): 1 s on one shared H100.", "rev-vdW-DF2 relaxation of a slab in our DFT code, 4 runs (112 atoms): 83 to 99 s each on 16 vCPUs (AMD EPYC).", "rev-vdW-DF2 single point on a slab in our DFT code, with a search for lower electronic states, 3 runs (112 atoms): 63 to 832 s each on 16 vCPUs (AMD EPYC).", "a search for a fragment's poses with the learned potential PET-MAD (139 atoms): 688 s on 16 vCPUs (AMD EPYC).", "a search for a step's saddles with the learned potential PET-MAD, 2 runs (140 to 152 atoms): 1,852 to 3,327 s each on 16 vCPUs (AMD EPYC, Intel Xeon).", "a search for a fragment's poses among spectators with the learned potential PET-MAD (151 atoms): 557 s on 16 vCPUs (AMD EPYC).", "rev-vdW-DF2 search for a saddle and its ends in our DFT code, with the learned potential PET-MAD choosing the steps (152 atoms): 36,753 s on 16 vCPUs (Intel Xeon).", "r²SCAN+rVV10 single point on a slab in our DFT code, with a search for lower electronic states (112 atoms): 356 s on 16 vCPUs (AMD EPYC).", "optB88-vdW single point on a slab in our DFT code, with a search for lower electronic states (112 atoms): 100 s on 16 vCPUs (AMD EPYC).", "RPBE single point on a slab in our DFT code, with a search for lower electronic states (112 atoms): 85 s on 16 vCPUs (AMD EPYC).", "rev-vdW-DF2 single point on a slab in our DFT code, with a search for lower electronic states (152 atoms): 764 s on 32 vCPUs (AMD EPYC).", "r²SCAN+rVV10 single point on a slab in our DFT code, with a search for lower electronic states (152 atoms): 748 s on 32 vCPUs (AMD EPYC).", "optB88-vdW single point on a slab in our DFT code, with a search for lower electronic states (152 atoms): 864 s on 32 vCPUs (AMD EPYC).", "RPBE single point on a slab in our DFT code, with a search for lower electronic states (152 atoms): 530 s on 32 vCPUs (AMD EPYC).", "rev-vdW-DF2 force constants of an adsorbate by finite differences in our DFT code, 7 runs (152 atoms): 3,294 to 5,192 s each on 16 vCPUs (AMD EPYC, Intel Xeon)."]}